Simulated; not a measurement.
{"formula": "Hf", "space_group": "P6_3/mmc", "property": "electric field gradients and quadrupole couplings", "method": {"name": "r²SCAN", "program": "dft", "known_error": "In our tests on 74 crystals, 83 quadrupole couplings of various elements lay typically 10% from the measured ones, and within 25% four times in five, though small ones can be far off."}, "notes": ["The gradients are for atoms at rest. Vzz is the tensor's principal value of largest size. A coupling is the size of eQVzz/h, for the isotope's tabulated quadrupole moment Q (Stone, IAEA, INDC(NDS)-0833, 2021).", "Spin–orbit coupling is left out, which can move the gradients at and beside Hf. In our tests it moved some heavy elements' by next to nothing, and Bi's in Bi₂Se₃ by over half."], "caution": "The crystal's structure or ground state is in some doubt; see the notes after the results.", "values": {"sites": {"Hf": {"Vzz_1e21_V_per_m2": 8.98, "asymmetry": 0.0, "Vzz_axis": "along c", "isotope": "177Hf", "quadrupole_coupling_size_MHz": 732, "highest_NQR_line_MHz": 157}}}, "structure": {"cell": {"a": 3.198, "c": 5.047}, "sites": [["Hf", "2c", "1/3", "2/3", 0.25]], "relaxed_in": "r²SCAN", "starting_structure": "a measured one from the Crystallography Open Database"}, "ground_state": {"method": "r²SCAN", "program": "dft", "energy_above_hull_meV_per_atom": 0, "magnetic_order": "none"}, "notes_on_the_results": {"notes": ["The remaining notes are on the crystal's structure and ground state.", "Learned potentials relaxed some other structures of this formula and put them higher, and DFT didn't calculate them, so one may still be lower."]}, "run_times": {"this_property": ["r²SCAN single point with electric field gradients, 2 runs (2 atoms): 9 s (10,816 k-points) and 29 s (26,950 k-points) on 4 vCPUs (AMD EPYC)."]}}